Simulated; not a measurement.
{"formula": "Y3RhPt2In2Ge", "space_group": "Amm2", "property": "orbital make-up of the electronic states", "method": {"name": "r²SCAN, with Löwdin's projections of the states", "program": "our DFT code", "known_error": "In our tests on 61 crystals, our DFT code and VASP agreed within 0.05 eV on a centre and 1 point on a share nine times in ten, but another choice of orbitals often changes a share by 10 to 60% of itself, and typically moves a centre by 0.1 eV, or by 0.3 for an early metal's d and 0.7 for a metal's p."}, "notes": ["Our DFT code projects the states on free atoms' orbitals, made orthogonal by Löwdin's method, and our own script averages over energy, so counts and shares are approximate.", "A shell's centre is the mean energy of the middle 80% of its filled states, over all its element's atoms, and its marks are the means around their 10% and 90% points. Its count includes its share of the bonds, so a formally empty shell has one too.", "Energies are from the Fermi level, and states are counted down to −12 eV, or −17 for Y 4d, In 5s, In 5p, Ge 4s and Ge 4p. A shell may have gaps between its marks, so its centre is a mean and needn't be a level. Weight in a distant band can pull a mark far out, and the centre too.", "Densities of states are of both spins, and are converged to about 5%, except beside narrow peaks and in dips. Those at the Fermi level are averaged over about 0.1 eV, so beside a steep edge they take in its tail.", "The rest of the states lies in shells that aren't named, such as most elements' outer s, or in no orbital, as between the atoms. Most metals' empty p shells aren't projected on, so their neighbours' counts and shares take in part of that weight.", "The d shell of Y is wide enough to take in part of the neighbours' states, so its weight in the filled states and at the Fermi level can be too high.", "These states are calculated without spin–orbit coupling, which would split In 5p and Pt 5d."], "values": {"filled_shells": {"Y 4d": {"electrons_per_atom": 2.0, "centre_eV": -2.71, "lower_mark_eV": -6.0, "upper_mark_eV": -0.3}, "Rh 4d": {"electrons_per_atom": 8.4, "centre_eV": -2.5, "lower_mark_eV": -4.1, "upper_mark_eV": -1.1}, "Pt 5d": {"electrons_per_atom": 9.0, "centre_eV": -3.47, "lower_mark_eV": -4.3, "upper_mark_eV": -2.4}, "In 5s": {"electrons_per_atom": 1.1, "centre_eV": -5.94, "lower_mark_eV": -7.6, "upper_mark_eV": -1.9}, "In 5p": {"electrons_per_atom": 2.2, "centre_eV": -2.59, "lower_mark_eV": -5.8, "upper_mark_eV": -0.3}, "Ge 4s": {"electrons_per_atom": 1.4, "centre_eV": -9.0, "lower_mark_eV": -9.8, "upper_mark_eV": -4.3}, "Ge 4p": {"electrons_per_atom": 2.9, "centre_eV": -3.14, "lower_mark_eV": -5.2, "upper_mark_eV": -0.5}}, "states_at_the_fermi_level_per_eV_per_atom": 0.57, "mean_states_per_eV_per_atom_in_ranges_from_the_fermi_level": {"−1.5 to 0 eV": 0.54, "−0.3 to 0 eV": 0.63, "0 to 0.3 eV": 0.49, "0 to 1.5 eV": 0.35}, "shares_at_the_fermi_level_percent": {"Y 4d": 40, "In 5p": 23, "Rh 4d": 10, "Ge 4p": 9, "Pt 5d": 6, "In 5s": 1, "the rest": 11}, "states_at_the_fermi_level_per_eV_per_atom_of_its_element": {"Y 4d": 0.68, "Rh 4d": 0.51, "Pt 5d": 0.16, "In 5s": 0.027, "In 5p": 0.6, "Ge 4s": 0.022, "Ge 4p": 0.46}}, "structure": {"cell": {"a": 3.757, "b": 13.111, "c": 7.577}, "sites": [["Y", "2a", 0, 0, 0], ["Y", "4d", 0, 0.2003, 0.3685], ["Rh", "2a", 0, 0, 0.532], ["Pt", "4e", 0.5, 0.1673, 0.0758], ["In", "4e", 0.5, 0.1236, 0.7044], ["Ge", "2b", 0.5, 0, 0.314]], "relaxed_in": "r²SCAN", "starting_structure": "a calculated one from the Open Quantum Materials Database"}, "ground_state": {"method": "r²SCAN", "program": "our DFT code", "energy_above_hull_meV_per_atom": 24, "magnetic_order": "none"}, "notes_on_the_results": {"notes": ["Within 1.5 eV of the Fermi level the density of states, per eV and atom and averaged over about 0.1 eV, is highest (0.65) at −0.30 eV. Within 1.5 eV of the Fermi level it is lowest (0.24) at +1.25 eV."]}, "run_times": {"this_property": ["Our DFT code, r²SCAN single point with density of states (9 atoms, 360 k-points, 1,800-point k-mesh for the density of states): 51 s on 16 vCPUs (AMD EPYC)."]}}